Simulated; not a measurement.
{"formula": "YCuZnGa2", "space_group": "I-4m2", "property": "relaxed structure and formation energy", "method": {"name": "r²SCAN", "program": "dft", "known_error": "On alloys and other crystals with few anions or none in our tests, it missed measured formation enthalpies by 0.05 eV per atom and volumes by 1.5% on average. Its competing phases and elements may have used any of our builds. Put on one zero, their energies agreed within 0.13 meV per atom in nine of ten, but about one magnetic run in fifty ended in another state."}, "notes": ["A learned potential took the relaxation's first steps, and DFT finished it. No distortion of lower symmetry was looked for, except any that an order of spins or orbitals brings, so the crystal may be unstable against one.", "The hull is built from a list of measured and predicted phases of these elements, in the same method. Most of those were relaxed by a learned potential and then loosely by DFT, which in a few left the potential's cell as it was.", "In our tests the cohesive energies of 22 transition metals missed by 0.4 eV per atom on average, and a compound carries its elements' errors in proportion.", "The states at the Fermi level are averaged over about 0.1 eV.", "The formation energy is relative to hcp Y (ferromagnetic in r²SCAN, unlike the real metal; the moments lower that metal by about 40 meV per Y atom), fcc Cu, hcp Zn and α-Ga.", "Our list of phases has no other structure of this formula, so none was compared."], "values": {"formation_energy_eV_per_atom": -0.511, "energy_above_hull_meV_per_atom": 7, "cohesive_energy_eV_per_atom": 3.54, "band_gap_eV": 0.0, "states_at_fermi_level_per_eV_per_atom": 0.32, "unenhanced_sommerfeld_coefficient_mJ_per_K2_per_mol_of_atoms": 0.74, "density_g_per_cm3": 6.83, "volume_Å3_per_atom": 17.37, "magnetic_order": "none", "dimensions_of_bonding": 3, "is_polar": false, "nearest_neighbours_Å": {"Ga–Ga": 2.44, "Cu–Ga": 2.46, "Zn–Ga": 2.46, "Y–Ga": 3.15}, "neighbours": {"Y": "8 Ga at 3.15 Å, 4 Cu at 3.29 Å and 4 Zn at 3.29 Å", "Cu": "4 Ga at 2.46 Å, 4 Zn at 2.90 Å and 4 Y at 3.29 Å [distorted cuboctahedron]", "Zn": "4 Ga at 2.46 Å, 4 Cu at 2.90 Å and 4 Y at 3.29 Å [distorted cuboctahedron]", "Ga": "1 Ga at 2.44 Å, 2 Cu at 2.46 Å, 2 Zn at 2.46 Å and 4 Y at 3.15 Å"}, "lowest_mixture_of_other_formulas": [{"formula": "Y2Cu3Ga5", "space_group": "Ibam", "share_of_atoms": 0.522, "formation_energy_eV_per_atom": -0.536, "structure_is_from": "Alexandria"}, {"formula": "YGa2", "space_group": "P6/mmm", "share_of_atoms": 0.209, "formation_energy_eV_per_atom": -0.773, "structure_is_from": "the Materials Project"}, {"formula": "Y2Cu3Zn14", "space_group": "R-3m", "share_of_atoms": 0.165, "formation_energy_eV_per_atom": -0.3, "structure_is_from": "our own calculations"}, {"formula": "YCu2Zn9", "space_group": "I4_1/amd", "share_of_atoms": 0.104, "formation_energy_eV_per_atom": -0.27, "structure_is_from": "Alexandria"}], "energy_above_that_mixture_meV_per_atom": 7}, "structure": {"cell": {"a": 4.105, "c": 10.304}, "sites": [["Y", "2a", 0, 0, 0], ["Cu", "2c", 0, 0.5, 0.25], ["Zn", "2d", 0, 0.5, 0.75], ["Ga", "4e", 0, 0, 0.3818]], "relaxed_in": "r²SCAN", "before_relaxation": {"source": "a calculated one from the Alexandria database", "space_group": "I-4m2", "cell": {"a": 4.123, "c": 10.521}, "sites": [["Y", "2a", 0, 0, 0], ["Cu", "2c", 0, 0.5, 0.25], ["Zn", "2d", 0, 0.5, 0.75], ["Ga", "4e", 0, 0, 0.3837]]}}, "notes_on_the_results": {"notes": ["No lower state came from starting with parallel or opposed spins."]}, "run_times": {"relaxation_and_ground_state": ["The learned potential PET-MAD, first guess at the structure, which DFT may not use (5 atoms): 15 s on 4 vCPUs (AMD EPYC).", "r²SCAN single point, 10 runs: from 8 s (5 atoms, 400 k-points, light settings) to 32 s (10 atoms, 200 k-points, spin-polarised, light settings) on 4 vCPUs (AMD EPYC), summing to 2.3 min.", "r²SCAN single point (10 atoms, 288 k-points, spin-polarised, light settings): 18 s on 16 vCPUs (AMD EPYC).", "r²SCAN relaxation, 2 runs (5 atoms): 20 s (512 k-points, 6 steps) and 20 s (972 k-points, 4 steps) on 4 vCPUs (AMD EPYC).", "r²SCAN single point with band energies (5 atoms, 512 k-points, bands at 210 k-points): 16 s on 4 vCPUs (AMD EPYC).", "Together these used 19 vCPU-minutes."]}}